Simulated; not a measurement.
{"formula": "TaOCl2", "space_group": "C2/m", "property": "band gap", "method": {"name": "HSE06, without phonons or spin–orbit coupling, but for the values that name the coupling", "program": "dft", "known_error": "We have no test on such crystals, and in our tests on other compounds of early transition metals HSE06 was usually wider than the measured gap, mostly an edge of absorption, by 0.4 to 1.0 eV."}, "notes": ["HSE06's band edges were sought on its k-mesh, at points where the ground state's bands lie at or near their edges, and where its own levels pointed to a narrower gap. So a place that symmetry doesn't fix is usually taken from those bands, and is only rough.", "The change that spin–orbit coupling makes to the gap is from HSE06 made self-consistent with it.", "Coordinates of k are in the reciprocal axes of the conventional cell."], "structure": {"cell": {"a": 12.975, "b": 3.831, "c": 6.641, "beta": 105.46}, "sites": [["Ta", "4i", -0.0002, 0, 0.2181], ["O", "4i", 0.4986, 0, 0.2303], ["Cl", "4i", 0.1348, 0, 0.569], ["Cl", "4i", 0.1562, 0, 0.0827]], "relaxed_in": "r²SCAN+rVV10", "starting_structure": "a calculated one from the Open Quantum Materials Database"}, "values": {"band_gap_eV": 1.82, "gap_type": "indirect", "valence_top_at": "near k = (0.85, 0.4, 0.29)", "conduction_bottom_at": "zone-boundary point k = (1, 0, −0.5)", "least_direct_gap_eV": 1.91, "least_direct_gap_at": "zone-boundary point k = (1, 0, −0.5)", "band_gap_with_spin_orbit_eV": 1.8, "least_direct_gap_with_spin_orbit_eV": 1.9}, "ground_state": {"method": "r²SCAN+rVV10", "program": "dft", "energy_above_hull_meV_per_atom": 0, "band_gap_eV": 1.13, "band_gap_with_spin_orbit_eV": 1.11, "magnetic_order": "none"}, "run_times": {"this_property": ["HSE06 single point with band energies, 2 runs (8 atoms): 5 s (30 k-points, bands at 2 k-points) and 10 s (108 k-points, bands at 5 k-points) on 16 vCPUs (AMD EPYC).", "HSE06+SOC single point with band energies (8 atoms, 30 k-points, bands at 2 k-points): 28 s on 16 vCPUs (AMD EPYC).", "Together these used 11 vCPU-minutes."]}}